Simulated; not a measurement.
{"formula": "LaAu3Zn9", "space_group": "C2/m", "property": "plasma frequency and Fermi velocity", "method": {"name": "r²SCAN", "program": "The DFT code and BoltzTraP2 26.3.1", "known_error": "In our tests on 28 metals, its plasma frequencies missed the measured ones by 13% in the median and were mostly too high, most of all in the magnets Fe and FeSn, at 1.7 and 2.6 times the measured."}, "notes": ["BoltzTraP2 interpolated the bands from 6129 irreducible k-points. The sums over the Fermi surface are at 300 K, without spin–orbit coupling. The plasma frequency is Drude's, unscreened. All electrons are taken to have one mean free path λ, which isn't calculated. Correlations that make electrons heavier are left out."], "values": {"plasma_frequency_eV": 4.48, "rms_fermi_velocity_1e5_m_per_s": 5.63, "resistivity_times_mean_free_path_1e-16_ohm_m2": 15.2, "lowest_plasma_frequency_eV": 4.08, "highest_plasma_frequency_eV": 5.15, "resistivity_times_mean_free_path_along_best_axis_1e-16_ohm_m2": 12.8, "resistivity_times_mean_free_path_along_worst_axis_1e-16_ohm_m2": 17.3}, "structure": {"cell": {"a": 5.37, "b": 12.814, "c": 6.924, "beta": 112.94}, "sites": [["La", "2a", 0, 0, 0], ["Au", "2c", 0, 0, 0.5], ["Au", "4e", 0.25, 0.25, 0], ["Zn", "2d", 0, 0.5, 0.5], ["Zn", "8j", 0.1055, 0.3903, 0.2243], ["Zn", "8j", 0.1962, 0.1786, 0.3625]], "relaxed_in": "r²SCAN", "starting_structure": "a calculated one from the Alexandria database"}, "ground_state": {"method": "r²SCAN", "program": "dft", "energy_above_hull_meV_per_atom": 99, "magnetic_order": "none"}, "notes_on_the_results": {"notes": ["The plasma frequency is 5.15 eV at 4° from a, 4.11 along b and 4.08 at 4° from the normal to the ab plane, with a root mean square of 4.48. On their own k-mesh, these sums have 0.41 states per eV and atom at the Fermi level.", "The resistivity times λ is 12.8 × 10⁻¹⁶ Ω m² at 7° from a, 16.4 at 7° from the normal to the ab plane and 17.3 along b, with a harmonic mean of 15.2."]}, "run_times": {"this_property": ["r²SCAN single point with band energies, 13 runs (13 atoms, 240 k-points): from 23 s (bands at 320 k-points) to 1.7 min (bands at 1,533 k-points) on 16 vCPUs, summing to 9.2 min.", "BoltzTraP2, band interpolation and Boltzmann transport, 4 runs (13 atoms, 7 bands): from 4 s (114 irreducible k-points) to 19 s (2,050 irreducible k-points) on 4 vCPUs (AMD EPYC), summing to 38 s.", "BoltzTraP2, band interpolation and Boltzmann transport (13 atoms, 7 bands, 6,129 irreducible k-points): 99 s on 32 vCPUs (Intel Xeon).", "Together these used 3.4 vCPU-hours."]}}